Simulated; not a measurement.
{"fragment": "MoO(HCl)(NH)Cl3", "formula": "MoH2NOCl4", "face": "β-Mo₂N(001)", "about": "Part of a network of reactions for the thermal atomic layer deposition of Mo2N on itself. The slab was cut from the crystal at rev-vdW-DF2's lattice (a = 4.244, c = 7.987 Å), and is 10.3 Å thick, with its lowest 67% of atoms held and Mo and N outermost. In rev-vdW-DF2 it had the lowest surface energy of 12 endings with the film's own formula, of 8 low-index faces that aren't polar, each in its smallest cell. In rev-vdW-DF2's tests of this slab with Cl, CO and an adatom, a finer k-mesh than the energies' moved an energy of adsorption by up to 0.03 eV (1.3%), a wider cell (where the site was the same) by 0.01 eV (0.4%), and more held layers by 0.01 eV (0.6%), where the percentages are of those energies' mean size. In rev-vdW-DF2 3.5% of the bulk crystal's phonon modes are imaginary, down to 125i cm⁻¹, so it may distort, though this slab didn't. By that functional's static energies this ending would take up more N wherever the film is stable, so a lone fragment here binds to a face that would probably be partly covered. Vibrations are taken on a rigid slab, so by the reduced mass the stretch of a bond to one of its N, other than H's, can be a quarter or more too low. The film is taken to be this form of the crystal, though it may grow in another, or be amorphous.", "method": "Plane-wave PAW DFT. rev-vdW-DF2 made the structures and vibrations, from starts that learned potentials proposed, and r²SCAN+rVV10, optB88-vdW and RPBE are single points on those structures. optB88-vdW is close kin to rev-vdW-DF2, so their agreement shows little, and RPBE has no dispersion, so it binds large fragments too weakly. A star marks what is adsorbed. Each fragment is alone in its cell on a clean face, where a film that grows is crowded and rough. Energies are electronic, with no zero-point energy unless they say so. The slab is Mo72N36, with its lowest 72 atoms held, in a cell of 1.08 nm² by 27.5 Å, with a dipole correction. Its k-mesh is 2×2 shifted for structures and 3×3 shifted for energies, which are extrapolated from a Gaussian smearing of 0.2 eV. Each energy had a search for lower electronic states. rev-vdW-DF2's also tested for a magnet, and the other methods have spin only where it found one. Free molecules and solids were relaxed in rev-vdW-DF2 too, in cells and meshes of their own, and each method has one cutoff for them and the slab. Atoms count as bonded within 1.22 times the sum of their covalent radii plus 0.1 Å, and hollows of different stacking aren't told apart. Wavenumbers are with the slab held still, so by the reduced mass the stretch of a bond to one of its atoms is too low, by up to about half where that atom is much the lighter.", "search": "The learned potential PET-MAD relaxed 112 starts, which were made by docking it at random sites. It then tried 96 changes to the lowest. Another learned potential relaxed 144 more starts. DFT relaxed 4 of the proposed structures.", "known_errors": ["Against 9 binding energies of H, O and small molecules on Ru, Rh and Ir, derived from measurements, the mean absolute error was 0.33 eV (29% of the mean size) in rev-vdW-DF2, 0.49 (43%) in r²SCAN+rVV10, 0.33 (29%) in optB88-vdW and 0.29 (25%) in RPBE. In rev-vdW-DF2, all of them were too strong. RPBE's error is mostly that of NH₃ and two alkanes, which it binds too weakly or not at all. In rev-vdW-DF2, 7 differences between them of over 0.2 eV (0.61 on average) were 25% off, and 100% had the right sign. So rev-vdW-DF2 missed our pass mark (0.2 eV and 25%, with differences under 50% off and 85% right in sign). Trends between faces are barely tested. No measured case had a halogen, a precursor or a large ligand, or was on Mo or a compound.", "In all 26 whole reactions that were checked against tabulated enthalpies (of metal halides, carbonyls and RuO₄), all four methods put the way from the gaseous precursor to the film too far uphill, by a mean 1.6 to 1.9 eV a molecule (47% to 57% of the mean size). Their spread doesn't show this error, and how it's shared among the steps is unknown.", "A random 75 early fragments were searched again, about three times as hard and from another seed. In rev-vdW-DF2 that found a state over 0.1 eV lower (3% of a mean formation energy) in 6 of them, by at most 0.8 eV. The larger ones among them had had about 50 to 65 starts on PET-MAD, where later ones have 112."], "first_starts_that_became_something_else_on_PET-MAD": {"MoO(NH)Cl* + HCl* + 2 Cl*": 16, "MoO(NH)Cl3* + Cl* + H*": 13, "MoO(NH)Cl2* + 2 Cl* + H*": 13, "MoO(NH)Cl* + 3 Cl* + H*": 10, "others": 57}, "formation_energy_eV": {"reaction": "Mo(solid) + 4 HCl(g) + NH3(g) + H2O(g) → MoO(HCl)(NH)Cl3* + 3.5 H2(g)", "rev-vdW-DF2": -5.24, "r²SCAN+rVV10": -5.93, "optB88-vdW": -5.76, "RPBE": -2.76, "range": "3.17 eV, 64% of their mean size (0.69 eV without RPBE)", "signs": "agree"}, "in_rev-vdW-DF2": {"bonded": "Mo to 1 Mo; Cl to 1 Mo (×2); N to 2 Mo; O to 2 Mo", "bonds_to_the_slab_Å": {"Mo1–Mo(s)": [2.46], "Cl5–Mo(s)": [2.52], "Cl6–Mo(s)": [2.58], "N7–Mo(s)": [2.06, 2.25], "O9–Mo(s)": [1.99, 2.24]}, "own_bonds_Å": {"Mo1–Cl2": 2.65, "Cl2–H3": 1.4, "Mo1–Cl4": 2.47, "Mo1–Cl5": 2.5, "Mo1–Cl6": 2.57, "Mo1–N7": 2.02, "N7–H8": 1.04, "Mo1–O9": 1.92}, "bader_charge_e": -1.93, "bader_charges_e": {"Mo1": 1.65, "Cl2": -0.39, "H3": 0.37, "Cl4": -0.54, "Cl5": -0.56, "Cl6": -0.59, "N7": -1.17, "H8": 0.34, "O9": -1.03}, "work_function_eV": {"clean": 4.15, "with_it": 5.02}, "d_band_centre_of_the_bonded_atoms_when_clean_eV": -0.33, "moment_of_the_cell_μB": 0.23, "largest_move_of_a_slab_atom_Å": 0.35, "wavenumbers_cm-1": "48 57 62 98 104 109 130 141 155 179 211 215 229 247 270 289 304 391 440 551 569 613 650 712 952 1690 3169", "structure_Å": "Mo1 0.00 0.00 2.33; Cl2 -0.18 -1.69 4.36; H3 -0.04 -0.38 4.84; Cl4 0.15 1.39 4.36; Cl5 -2.49 0.20 2.26; Cl6 2.56 -0.24 2.28; N7 0.46 1.72 1.37; H8 1.41 1.93 1.73; O9 -0.30 -1.60 1.30; Mo(s) 0.10 0.08 -0.13; Mo(s) -2.98 0.04 -0.21; Mo(s) 3.08 0.10 -0.22; Mo(s) 0.14 2.98 -0.22; Mo(s) -0.06 -2.86 -0.22"}, "doubts": ["Some of these results are doubtful; see the notes after them."], "notes_on_the_results": {"doubts": ["It has a moment in r²SCAN+rVV10 that differs from rev-vdW-DF2's by over 2 μB, so that energy may include the slab's own magnetism.", "In DFT 3 of its 4 starts didn't stay whole, and the lowest of those became Mo(NH)(OH)Cl2* + 2 Cl*, so this minimum may be a high and short-lived one, whose energy is no guide to how strongly the face binds it."]}, "run_times": ["a search for a fragment's poses with the learned potential PET-MAD (117 atoms): 1,939 s on 16 vCPUs (AMD EPYC).", "relaxations with a learned potential, and not DFT (117 atoms): 38 s on one shared H100.", "rev-vdW-DF2 relaxation of a slab, 5 runs (108 to 117 atoms): 56 to 1,092 s each on 16 vCPUs (AMD EPYC, Intel Xeon).", "rev-vdW-DF2 single point on a slab, with a search for lower electronic states, 2 runs (108 atoms): 31 to 1,487 s each on 16 vCPUs (AMD EPYC, Intel Xeon).", "r²SCAN+rVV10 single point on a slab, with a search for lower electronic states (108 atoms): 227 s on 16 vCPUs (AMD EPYC).", "optB88-vdW single point on a slab, with a search for lower electronic states (108 atoms): 95 s on 16 vCPUs (Intel Xeon).", "RPBE single point on a slab, with a search for lower electronic states (108 atoms): 122 s on 16 vCPUs (Intel Xeon).", "rev-vdW-DF2 single point on a slab, with a search for lower electronic states (117 atoms): 600 s on 32 vCPUs (Intel Xeon).", "rev-vdW-DF2 force constants of an adsorbate by finite differences in the DFT code, 2 runs (117 atoms): 1,413 to 1,672 s each on 16 vCPUs (AMD EPYC).", "r²SCAN+rVV10 single point on a slab, with a search for lower electronic states (117 atoms): 3,518 s on 32 vCPUs (Intel Xeon).", "optB88-vdW single point on a slab, with a search for lower electronic states (117 atoms): 661 s on 32 vCPUs (AMD EPYC).", "RPBE single point on a slab, with a search for lower electronic states (117 atoms): 581 s on 32 vCPUs (Intel Xeon)."]}